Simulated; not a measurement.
{"formula": "LiBaF3", "space_group": "Pm-3m", "property": "the electronic and static permittivities, Born charges and optical vibrations at Γ", "method": {"name": "the dielectric response, starting from the crystal as relaxed in BLYP", "program": "our DFT code", "run_in": "BLYP", "as_run": ["Our DFT code calculated the response to a field and the vibrations at Γ by perturbation theory in BLYP, for the relaxed crystal."], "by_quantity": ["birefringence: BLYP, of the electrons alone, at long wavelengths; in size", "refractive index: BLYP, of the electrons alone, at long wavelengths"], "in_general": "Perturbation theory gives the electronic permittivity and, except in most magnets, the Born charges. Where it can't take the ground state's functional, another stands in. Harmonic vibrations give the ions' part. Against measurements, r²SCAN's electronic permittivity was typically 5% off (HSE06's 2%), at worst 31% high or 66% low, and the top frequency 3%. Across 120 crystals, r²SCAN's static permittivity was typically 4% off below 20, and 21% above. Our DFT code gives the electrons' response and force constants. A repeat uses VASP. Our own scripts take slopes where runs give only forces or Berry phases, impose symmetry and sum rules, find the modes, and apply Gonze and Lee's formulas."}, "notes": ["Our DFT code calculated the response to a field and the vibrations at Γ by perturbation theory in BLYP, for the relaxed crystal."], "values": {"electronic_permittivity": 2.51, "static_permittivity": 21.1, "refractive_index": 1.584, "birefringence": 0, "lowest_optical_vibration_at_Γ_in_cm⁻¹": 102, "highest_vibration_at_Γ_without_the_longitudinal_shift_in_cm⁻¹": 331, "highest_vibration_at_Γ_with_the_longitudinal_shift_in_cm⁻¹": 454}, "structure": {"cell": {"a": 4.079}, "sites": [["Li", "1a", 0, 0, 0], ["Ba", "1b", 0.5, 0.5, 0.5], ["F", "3d", 0.5, 0, 0]], "relaxed_in": "BLYP", "starting_structure": "a calculated one from the Materials Project"}, "notes_on_the_results": {"notes": ["Electronic permittivity ε∞, with the ions held: 2.51. Well below the gap and above the vibrations, the mean gives a refractive index of 1.584.", "Born charges in e, as means over directions: Li +1.06, Ba +2.70, F −1.25.", "Static permittivity, with the ions free and the cell held: 21.1. Of the 18.6 that the ions add to the mean, 17.0 comes from the vibration at 102 cm⁻¹ (kinetic energy 68% F and 31% Ba). The polar vibrations' mean frequency, weighted by what each adds and taken over inverse squares, is 106 cm⁻¹.", "Optical vibrations at Γ, without the longitudinal shift, in cm⁻¹: 102* (×3), 164 (×3), 287* (×3), 331* (×3). Those marked * are infrared-active. The lowest one's kinetic energy is 68% F and 31% Ba, and the highest one's 72% Li and 27% F. With the field that a long polar wave brings, the highest frequency in any direction is 454 cm⁻¹, and that vibration's kinetic energy is 63% Li and 34% F."]}, "run_times": {"this_calculation": ["Our DFT code, BLYP DFPT Γ-point phonons, permittivity and Born charges with their ground state (5 atoms, 128 k-points, 128-point k-mesh for the density and further k-points of its own for the field's response): 6 s on 4 vCPUs (AMD EPYC)."]}}